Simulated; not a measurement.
{"formula": "NbPdCu4", "space_group": "F-43m", "property": "plasma frequency and Fermi velocity", "method": {"name": "r²SCAN", "program": "The DFT code and BoltzTraP2 26.3.1", "known_error": "In our tests on 28 metals, its plasma frequencies missed the measured ones by 13% in the median and were mostly too high, most of all in the magnets Fe and FeSn, at 1.7 and 2.6 times the measured."}, "notes": ["BoltzTraP2 interpolated the bands from 104 irreducible k-points. The sums over the Fermi surface are at 300 K, without spin–orbit coupling. The plasma frequency is Drude's, unscreened. All electrons are taken to have one mean free path λ, which isn't calculated. Correlations that make electrons heavier are left out."], "structure": {"cell": {"a": 6.764}, "sites": [["Nb", "4a", 0, 0, 0], ["Pd", "4c", 0.25, 0.25, 0.25], ["Cu", "16e", 0.6247, 0.6247, 0.6247]], "relaxed_in": "r²SCAN", "starting_structure": "a calculated one from the Alexandria database"}, "values": {"plasma_frequency_eV": 3.89, "rms_fermi_velocity_1e5_m_per_s": 3.19, "resistivity_times_mean_free_path_1e-16_ohm_m2": 10.7}, "ground_state": {"method": "r²SCAN", "program": "dft", "energy_above_hull_meV_per_atom": 16, "magnetic_order": "none"}, "notes_on_the_results": {"notes": ["On their own k-mesh, these sums have 0.74 states per eV and atom at the Fermi level."]}, "run_times": {"this_property": ["r²SCAN single point with band energies, 3 runs (6 atoms, 8×8×8 k-mesh): from 10 s (bands at 45 k-points) to 26 s (bands at 320 k-points) on 4 vCPUs (AMD EPYC), summing to 49 s.", "BoltzTraP2, band interpolation and Boltzmann transport, 2 runs (6 atoms, 4 bands): 4 s (45 irreducible k-points) and 4 s (104 irreducible k-points) on 4 vCPUs (AMD EPYC).", "Together these used 3.8 vCPU-minutes."]}}